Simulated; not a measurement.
{"formula": "SrGa2H2", "space_group": "P-3m1", "property": "electric field gradients and quadrupole couplings", "method": {"name": "r²SCAN", "program": "dft", "known_error": "In our tests on 74 crystals, 83 quadrupole couplings of various elements lay typically 10% from the measured ones, and within 25% four times in five, though small ones can be far off."}, "notes": ["The gradients are for atoms at rest. Vzz is the tensor's principal value of largest size. A coupling is the size of eQVzz/h, for the isotope's tabulated quadrupole moment Q (Stone, IAEA, INDC(NDS)-0833, 2021).", "Our tests had no ²H."], "caution": "Some of these results are doubtful; see the notes after them.", "values": {"sites": {"Sr": {"Vzz_1e21_V_per_m2": 2.48, "asymmetry": 0.0, "isotope": "87Sr", "quadrupole_coupling_size_MHz": 18.3, "highest_NQR_line_MHz": 3.05}, "Ga": {"Vzz_1e21_V_per_m2": 4.67, "asymmetry": 0.0, "Vzz_axis": "along c (towards a neighbouring H)", "isotope": "69Ga", "quadrupole_coupling_size_MHz": 19.3, "highest_NQR_line_MHz": 9.66}, "H": {"Vzz_1e21_V_per_m2": 0.59, "asymmetry": 0.0, "isotope": "2H", "quadrupole_coupling_size_MHz": 0.041, "highest_NQR_line_MHz": 0.03}}}, "structure": {"cell": {"a": 4.375, "c": 4.722}, "sites": [["Sr", "1a", 0, 0, 0], ["Ga", "2d", "1/3", "2/3", 0.4636], ["H", "2d", "1/3", "2/3", 0.1089]], "relaxed_in": "r²SCAN", "starting_structure": "a measured one, of the deuterated compound, from the Crystallography Open Database"}, "ground_state": {"method": "r²SCAN", "program": "dft", "energy_above_hull_meV_per_atom": 0, "magnetic_order": "none"}, "notes_on_the_results": {"notes": ["By Löwdin's projections, Ga's p orbital along the axis of Vzz holds 0.63 electrons, and the two across it 0.80 each on average. These counts move charge from anions to cations, so they compare only between sites with like neighbours, and to about 0.03 electron. In our tests an imbalance of under 0.2 electron followed the gradient poorly.", "At Sr and H, a coarser mesh of k-points may change the gradient by up to a quarter, or by 0.04 × 10²¹ V/m² where it is small."]}, "run_times": {"this_property": ["r²SCAN single point with electric field gradients (5 atoms, 6,171 k-points): 7 s on 16 vCPUs (AMD EPYC).", "r²SCAN single point with electric field gradients (5 atoms, 3,087 k-points): 9 s on 4 vCPUs (AMD EPYC).", "r²SCAN single point (5 atoms, 1,152 k-points): 6 s on 4 vCPUs (AMD EPYC).", "Together these used 2.9 vCPU-minutes."]}}